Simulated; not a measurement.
{"formula": "AuTe2Cl", "space_group": "Cmcm", "property": "Seebeck coefficient against doping and temperature", "of": {"carriers": "electrons"}, "method": {"name": "Boltzmann equation at a constant relaxation time, on r²SCAN's bands with spin–orbit coupling and without rVV10", "program": "The DFT code and BoltzTraP2 26.3.1", "known_error": "In our tests on six undoped semimetals at 300 K, it had the wrong sign in four, and missed the measured coefficients by 9 to 177 μV/K. In later tests with the DFT code on ScAs and WSi₂, whose bands overlap by over 1 eV, it had the right signs, and missed their small coefficients by up to 7 μV/K. Our only test on a doped crystal whose bands overlap by over 0.1 eV in r²SCAN was Cu₃SbSe₄, which is really a semiconductor, and there it missed measured coefficients by up to 340 μV/K. Our checks add no k-points between the lines that a note describes, so a value can occasionally be off by several times what they show, above all where many bands cross near an edge, as in a supercell."}, "notes": ["Each mass is that of one parabolic band with as many electrons and the same conductivity or Seebeck coefficient. Those are of the electrons alone, and count the undoped crystal's own among them.", "While one sign of carrier conducts, the coefficient depends on how the relaxation time changes with energy, and not on its length. The second set of values has scattering in proportion to the density of states, which in doped crystals missed measurements by more, nearly always falling short, and sometimes had the wrong sign. Among undoped semimetals it had the measured sign in CoSi, NbP, NbAs, TaAs and ScAs, but on r²SCAN's bands not in Fe₂VAl.", "Doping only moves the Fermi level in the static crystal's bands, which is crude at 10²¹ per cm³. Phonon drag and polarons are left out, and whether the crystal can be so doped or so heated isn't calculated."], "caution": "Some of these results are doubtful; see the notes after them.", "values": {"net_doping_per_cm3": [1e+18, 1e+19, 1e+20, 1e+21], "seebeck_coefficient_microvolt_per_K": {"300 K": [-3, -3, -8, -57], "600 K": [-4, -5, -20, -88], "900 K": [-10, -11, -29, -102]}, "seebeck_coefficient_with_scattering_by_density_of_states_microvolt_per_K": {"300 K": [52, 51, 35, 2], "600 K": [69, 69, 70, 10], "900 K": [64, 65, 70, 34]}, "seebeck_coefficient_by_axis_microvolt_per_K": {"a": {"300 K": [18, 18, 20, -68], "600 K": [27, 26, 19, -87], "900 K": [23, 22, 12, -87]}, "b": {"300 K": [-115, -113, -99, -46], "600 K": [-173, -171, -157, -86], "900 K": [-199, -198, -189, -116]}, "c": {"300 K": [-45, -46, -48, -50], "600 K": [-60, -62, -79, -90], "900 K": [-65, -68, -89, -115]}}, "conductivity_over_relaxation_time_1e18_per_ohm_m_s": {"300 K": [26, 26, 27, 55], "600 K": [29, 29, 29, 57], "900 K": [34, 34, 34, 59]}, "conductivity_over_relaxation_time_by_axis_1e18_per_ohm_m_s": {"a": {"300 K": [54, 53, 49, 64], "600 K": [58, 57, 54, 72], "900 K": [66, 65, 63, 80]}, "b": {"300 K": [0.88, 0.93, 1.4, 6.6], "600 K": [1.1, 1.1, 1.6, 6.4], "900 K": [1.3, 1.4, 1.7, 6.0]}, "c": {"300 K": [24, 25, 31, 93], "600 K": [28, 28, 33, 93], "900 K": [34, 34, 38, 92]}}, "undoped_seebeck_coefficient_microvolt_per_K": {"300 K": -3, "600 K": -4, "900 K": -9}, "undoped_seebeck_coefficient_with_scattering_by_density_of_states_microvolt_per_K": {"300 K": 52, "600 K": 69, "900 K": 64}, "undoped_seebeck_coefficient_by_axis_microvolt_per_K": {"a": {"300 K": 18, "600 K": 27, "900 K": 23}, "b": {"300 K": -115, "600 K": -173, "900 K": -199}, "c": {"300 K": -45, "600 K": -60, "900 K": -65}}, "undoped_conductivity_over_relaxation_time_1e18_per_ohm_m_s": {"300 K": 26, "600 K": 29, "900 K": 34}, "undoped_conductivity_over_relaxation_time_by_axis_1e18_per_ohm_m_s": {"a": {"300 K": 54, "600 K": 58, "900 K": 66}, "b": {"300 K": 0.88, "600 K": 1.1, "900 K": 1.3}, "c": {"300 K": 24, "600 K": 28, "900 K": 34}}, "undoped_carriers_of_each_sign_per_cm3": {"300 K": 9.6e+19, "600 K": 1.2e+20, "900 K": 1.7e+20}, "fermi_level_above_the_conduction_band_bottom_eV": {"300 K": [0.06, 0.07, 0.1, 0.27], "600 K": [0.05, 0.05, 0.08, 0.25], "900 K": [0.02, 0.02, 0.05, 0.23]}, "conductivity_mass_in_electron_masses": {"300 K": [0.4, 0.4, 0.42, 0.52], "600 K": [0.44, 0.45, 0.46, 0.53], "900 K": [0.49, 0.49, 0.49, 0.55]}, "seebeck_mass_in_electron_masses": {"300 K": [1.0, 1.0, 1.0, 2.1], "600 K": [1.2, 1.2, 1.3, 1.9], "900 K": [1.5, 1.5, 1.5, 1.8]}, "highest_power_factor_over_relaxation_time_1e10_W_per_m_K2_s": {"300 K": 18, "600 K": 44, "900 K": 62}, "doping_at_that_power_factor_per_cm3": {"300 K": 1e+21, "600 K": 1e+21, "900 K": 1e+21}, "seebeck_coefficient_at_that_power_factor_microvolt_per_K": {"300 K": -57, "600 K": -88, "900 K": -102}, "overlap_of_these_bands_eV": 0.27}, "structure": {"cell": {"a": 4.046, "b": 11.982, "c": 8.803}, "sites": [["Au", "4c", 0, 0.088, 0.25], ["Te", "8f", 0, 0.3898, 0.551], ["Cl", "4c", 0, 0.8373, 0.25]], "relaxed_in": "r²SCAN+rVV10", "starting_structure": "a measured one from the Crystallography Open Database"}, "ground_state": {"method": "r²SCAN+rVV10", "program": "dft", "energy_above_hull_meV_per_atom": 0, "magnetic_order": "none"}, "notes_on_the_results": {"notes": ["The undoped crystal's own electrons and holes change the coefficient by 10 μV/K or more up to 10²⁰ per cm³ at 300 K, up to 10²¹ at 600 K and up to 10²¹ at 900 K, and the second set's often at heavier doping and lower temperature too. Those values hang on the overlap, and on giving electrons and holes the same relaxation time. r²SCAN can close a real gap. HSE06 gives these bands no gap.", "The bands have an overlap of 0.27 eV, against an overlap of 0.23 eV without spin–orbit coupling. A narrow gap or an overlap can change much with the method, and these results with it.", "Within 0.3 eV of their bottom, the conduction bands have minima at a point near k = (0.55, 0.01, 0) (2 valleys), at a point near k = (0.19, 1, 0.5) (2 valleys, 0.10 eV higher), at a point near k = (0, 0.54, 0) (2 valleys, 0.28 eV higher) and at a point near k = (0.21, 1, 0.5) (2 valleys, 0.29 eV higher). Here k is in the reciprocal axes of the conventional cell. Valleys with a barrier of under 15 meV between them count as one. Where two bands cross, the interpolation can make the crossing look like a valley.", "The sums count the calculated bands' states within 1.2 eV of the band edges, with BoltzTraP2's limit on the Fermi function's argument (fd._FD_XMAX) set to 60. For the second set, our script finds the mean squared velocity at each energy in bins of 0.005 meV, on up to eight randomly shifted k-meshes.", "BoltzTraP2 interpolated the bands from 2,492 k-points that symmetry leaves distinct, and misses further points near the edges by about 1 meV. The crystal's lattice planes lie up to 8.8 Å apart, so each k-point near a band edge was put on a line of 16 across the zone, at right angles to those planes. As a check, the sums were repeated with lines of half as many, and with a Fourier series that is smoother from one line to the next, and on a coarser mesh of the interpolated bands, each time with other random shifts. That changes the given tables of Seebeck coefficients and conductivities by 4% or less, with a coefficient's size taken as at least 86 μV/K and at most 500.", "If the real crystal has a gap, even HSE06 may leave it too narrow or closed, since the structure was relaxed without one, which can move the bonds that set it.", "The undoped values hang on the overlap, and the coefficient above all on the assumption that electrons and holes have the same relaxation time. At 300, 600 and 900 K the two sets disagree even in its sign, so the bands alone don't settle it.", "The values without an axis are for grains of all orientations side by side. It can conduct under 5% as well along b as it does at best, so the coefficient there is of little use, and a few carriers of the other sign can set it.", "The highest power factor is sought among the dopings of 10¹⁷ to 10²¹ per cm³ that give the coefficient the carriers' own sign, and leave the Fermi level within 0.5 eV of the overlap. At 300, 600 and 900 K it is still rising at one of those limits. At 300 and 600 K its coefficient is under 100 μV/K in size, so the carriers' own conduction of heat would leave a poor thermoelectric.", "The remaining notes are on the crystal's structure and ground state.", "Learned potentials relaxed some other structures of this formula and put them higher, and DFT didn't calculate them, so one may still be lower."]}, "run_times": {"this_property": ["r²SCAN single point, 2 runs (8 atoms): 8 s (48 k-points) and 21 s (432 k-points) on 4 vCPUs (AMD EPYC).", "r²SCAN single point with band energies, 2 runs (8 atoms, 240 k-points): 13 s (bands at 553 k-points) and 14 s (bands at 187 k-points) on 16 vCPUs (AMD EPYC).", "r²SCAN single point with band energies, 2 runs (8 atoms, 240 k-points): 15 s (bands at 7 k-points) and 17 s (bands at 14 k-points) on 4 vCPUs (AMD EPYC).", "r²SCAN+SOC single point with band energies, 4 runs (8 atoms, 240 k-points): from 27 s (bands at 52 k-points) to 68 s (bands at 248 k-points) on 16 vCPUs (AMD EPYC), summing to 3.4 min.", "r²SCAN+SOC single point with band energies, 7 runs (8 atoms, 240 k-points): from 46 s to 3.0 min (both of those: bands at 249 k-points) on 16 vCPUs (Intel Xeon), summing to 11 min.", "BoltzTraP2, band interpolation and Boltzmann transport, 2 runs (8 atoms, 7 bands, 2,492 irreducible k-points): 1.9 to 2.4 min each on 16 vCPUs.", "BoltzTraP2, band interpolation and Boltzmann transport, 2 runs (8 atoms, 7 bands): 59 s (2,492 irreducible k-points) and 2.2 min (2,274 irreducible k-points) on 4 vCPUs (AMD EPYC).", "BoltzTraP2, band interpolation and search for valleys (8 atoms, 7 bands, 753 irreducible k-points): 29 s on 4 vCPUs (AMD EPYC).", "Together these used 5.3 vCPU-hours."]}}